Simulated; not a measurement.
{"series": "Crystals of M2(C3H7S)6 (C3H7S is CC(C)[S-])", "what_changes": "the metal M, or the crystal's form", "about": "These values are gathered from the members' own records, and the series may have further members that aren't given here. A pair of members is compared in the methods that have both. The methods disagree on it if two put it in opposite orders, each by more than any stated margin, and it's otherwise too close to tell if one is within that margin. Signs are counted likewise. A percentage is null where the mean size is within the margin. Agreement between methods doesn't show that they're right.", "quantities": [{"quantity": "the static energy of sublimation, in kJ/mol", "methods_and_checks": ["Plane-wave PAW DFT in VASP 6.6.1, at 520 eV, without spin–orbit coupling. rev-vdW-DF2 relaxed the crystal, with its cell and in its starting symmetry unless a mode at Γ proved clearly unstable, and the free molecule. r²SCAN-D4, r²SCAN+rVV10 and, in all but the dearest crystals, PBE0-D4 are single points on those structures. The compound is taken to stay this crystal and to evaporate whole: melting, other crystal forms, the loss of a ligand and decomposition weren't calculated, so a value doesn't show that it can be sublimed. In a check against measurements, rev-vdW-DF2 met our marks for enthalpies and temperatures, but missed our mark for changes between like compounds. They're mostly halides, carbonyls, cyclopentadienyls and β-diketonates, with no amide or alkoxide. Some vibrations, single points and gases' shapes were redone after its first scores. On 69 measured crystals the enthalpy's mean error was 13% in rev-vdW-DF2, 13% in r²SCAN-D4, 19% in r²SCAN+rVV10 and 11% in PBE0-D4, with biases of +8%, +3%, +17% and +3%. Part of that is the measurements', as two of one compound differ by 13% on average, in the 39 that have several. In rev-vdW-DF2 the change between 92 like pairs was off by 14 kJ/mol (81% of its mean size), with the right sign in 40 of the 53 changes of 10 kJ/mol or more. On 29, the kelvins at which a measured pressure is reached were off by 8%, 12%, 8% and 12%, in that order of methods, and the pressures by a mean 1.0, 1.6, 1.0 and 1.7 powers of ten. For the 16 metal-organics, hypothetical packings included, log10 of the calculated pressure over the measured one averaged +1.2, +1.9, +0.1 and +2.4, and 9 M(acac)3's entropies of sublimation were 12 to 20% too high, which r²SCAN+rVV10's high enthalpies offset. Hypothetical packings were off by 24% in 25 enthalpies and 15% in 6 temperatures, in rev-vdW-DF2. The worst temperature, ZrBr4's, was off by -44%."], "members": [{"member": "Al2(C3H7S)6 in P-1, COD 4318238", "rev-vdW-DF2": 168.2, "r²SCAN-D4": 146.9, "r²SCAN+rVV10": 168.9, "PBE0-D4": 143.1}, {"member": "Ga2(C3H7S)6 in P-1, hypothetical, packed as its analogue in COD 4318238", "rev-vdW-DF2": 160.9, "r²SCAN-D4": 143.2, "r²SCAN+rVV10": 162.7, "PBE0-D4": 141.2}], "agreement": {"margin": 2.0, "all methods": {"on_each_member's_sign": {"agree": 2, "disagree": 0}, "on_each_pair's_order": {"agree": 0, "disagree": 0, "too_close_to_tell": 1}}, "r²SCAN-D4 against rev-vdW-DF2": {"on_each_member's_sign": {"agree": 2, "disagree": 0}, "on_each_pair's_order": {"agree": 1, "disagree": 0}, "mean_difference": -19.5, "mean_absolute_difference_as_percent_of_the_mean_size": 11.9, "mean_absolute_difference_in_changes_between_members_as_percent_of_their_mean_size": 49.3}, "r²SCAN+rVV10 against rev-vdW-DF2": {"on_each_member's_sign": {"agree": 2, "disagree": 0}, "on_each_pair's_order": {"agree": 1, "disagree": 0}, "mean_difference": 1.25, "mean_absolute_difference_as_percent_of_the_mean_size": 0.8, "mean_absolute_difference_in_changes_between_members_as_percent_of_their_mean_size": 15.1}, "PBE0-D4 against rev-vdW-DF2": {"on_each_member's_sign": {"agree": 2, "disagree": 0}, "on_each_pair's_order": {"agree": 0, "disagree": 0, "too_close_to_tell": 1}, "mean_difference": -22.4, "mean_absolute_difference_as_percent_of_the_mean_size": 13.6, "mean_absolute_difference_in_changes_between_members_as_percent_of_their_mean_size": 74.0}}}]}